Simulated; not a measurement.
{"material": "amorphous Ge₁₆Ga₅Se₇₉", "family": "infrared chalcogenide glasses", "design": {"base": "Se", "second": "Ga", "second_percent": 5, "third": "Ge", "third_percent": 16, "fourth": null, "fourth_percent": 0}, "nominal_atomic_percent": {"Ga": 5.0, "Ge": 16.0, "Se": 79.0}, "method": "A learned potential (a NEP) cooled 6 melts of about 100 atoms (starting temperature 1200 K) at 0.7 K/ps, under 0.3 GPa, and another, PET-MAD, annealed them. r²SCAN+rVV10 then relaxed each glass's atoms and volume at 0 K. The melts were cooled under a load, which was chosen to bring six trial glasses near their measured densities. So fast a quench leaves more disorder than a real glass has, and the composition may really crystallise or unmix. VASP then calculated the cells in r²SCAN+rVV10 at one k-point, without spin. A cell counts as relaxed if no force is over 0.15 eV/Å. A learned potential proposes how the ions follow a strain or a field, and directions in which it slides are pinned. That can leave one cell's modulus a fifth too high. The moduli are Voigt's averages, an upper bound. Neighbours are counted within 0.4 Å of the sum of their covalent radii but not across four-membered rings, and their means are over the atoms. The mean bond length averages each kind of bond's median. The formation energy is from the elements' crystals and molecules, whose runs had their own cutoff and k-meshes, with no correction. The electrons' responses are plain r²SCAN's. The spectrum is of independent electrons on a finer mesh, with the empty bands raised by HSE06's shift. Tauc's line is fitted where α is 100,000 to 400,000 per cm. The index is at 1550 nm, from that spectrum alone. The index leaves out the defects' absorption, below the Tauc gap or under 0.25 eV in r²SCAN. A nearly gapless cell's index can be a fifth from the others'.", "check_against_measurements": {"summary": "Against measurements on chalcogenide films and glasses, this method's mean error, and its root-mean-square error in a change, were: density 3% low and 4% (32 cases, and 1 with no value); Young's modulus 14% low and 20% (32 cases); index 7% high and 11% (18 cases); dielectric constant κ 4% high and 24% (8 cases, and 2 with no value); Tauc gap 22% low and 29% (27 cases). Over amorphous materials of all sorts, they were 1% high and 2% for 50 bond lengths, and 1% high and 13% for 53 coordination numbers. Between like materials the Tauc gap did no better than predicting no change. There were too few cases to judge dielectric constant κ. No formation energy or thermal conductivity was compared.", "properties": {"density": {"bar": "met", "least_change_taken_as_resolved": "10%"}, "Young's modulus": {"bar": "missed, with an error in a change of 20%, against a bar of 13% and 44% for predicting no change", "least_change_taken_as_resolved": "22%"}, "refractive index": {"bar": "missed, with an error in a change of 11%, against a bar of 3.5% and 22% for predicting no change", "least_change_taken_as_resolved": "13%"}, "mean bond length": {"bar": "missed, with an error in a change of 2.7% among films, against a bar of 2% and 22% for predicting no change", "least_change_taken_as_resolved": "4%"}, "mean coordination number": {"bar": "missed, with an error in a change of 13% (15% among films), against a bar of 10% and 69% for predicting no change", "least_change_taken_as_resolved": "17%"}}, "failed": {"Tauc gap, between like materials": "an error in a change of 29%, against a bar of 9% and 24% for predicting no change"}}, "remarks": ["Tauc's line is fitted to the cells' mean r²SCAN spectrum of independent electrons, raised by that much, where α is 100,000 to 400,000 cm⁻¹."], "density_g_per_cm3": {"mean": 4.212, "standard_error": 0.029, "cells": 6}, "youngs_modulus_gpa": {"mean": 13.29, "standard_error": 0.67, "cells": 6}, "refractive_index": {"mean": 2.53, "standard_error": 0.032, "cells": 4}, "static_dielectric_constant": {"mean": 10.048, "standard_error": 0.801, "cells": 2}, "tauc_gap_ev": {"mean": 1.657, "standard_error": 0.064, "cells": 4}, "mean_coordination": {"mean": 2.454, "standard_error": 0.012, "cells": 6}, "mean_bond_length_angstrom": {"mean": 2.379, "standard_error": 0.002, "cells": 6}, "formation_energy_ev_per_atom": {"mean": -0.136, "standard_error": 0.005, "cells": 6}, "reuss_lower_bound_on_youngs_modulus_gpa": 11.117, "neighbours": {"Ga": {"Se": {"number": 4.0, "median_distance_angstrom": 2.415}}, "Ge": {"Se": {"number": 4.0, "median_distance_angstrom": 2.384}}, "Se": {"Ga": {"number": 0.254, "median_distance_angstrom": 2.415}, "Ge": {"number": 0.812, "median_distance_angstrom": 2.384}, "Se": {"number": 0.977, "median_distance_angstrom": 2.354}}}, "spectrum": {"note": "Near and below the gap it includes the defect states that so fast a quench leaves.", "photon_energy_ev": [0.7, 1.2, 1.7, 2.2, 2.7, 3.2, 3.7, 4.2, 4.7], "epsilon_2": [5.671, 1.05, 0.74, 1.498, 3.609, 5.604, 6.479, 6.275, 5.863]}, "notes_on_the_results": {"remarks": ["Cell 2 gave no response to a field. Its gap in r²SCAN is under 0.25 eV, which is too narrow for a finite field.", "Cell 3 gave no response to a field. Its gap in r²SCAN is under 0.25 eV, which is too narrow for a finite field.", "HSE06's highest filled and lowest empty levels at Γ, which may be a defect's, lie 0.62, 0.14, 0.30, 1.33 eV apart in the cells. It puts the six levels on each side of the gap 0.54 eV further apart, on average, than r²SCAN does.", "The cells' own indices are 2.607, 2.486, 2.467, 2.556, and those cells' mean density is 4.231 g/cm³."]}, "run_times": ["melt and quench on a learned NEP in LAMMPS, and an anneal on PET-MAD-S 1.6, 6 runs (97 to 102 atoms): 894 to 987 s each on 4 vCPUs (AMD EPYC).", "r²SCAN+rVV10 relaxation in VASP, 6 runs (97 to 102 atoms): 363 to 1,279 s each on 16 vCPUs (AMD EPYC, Intel Xeon).", "r²SCAN response to a field in VASP, 2 runs (97 to 102 atoms): 3,907 to 4,319 s each on 16 vCPUs (AMD EPYC).", "r²SCAN+rVV10 force constants in VASP, 2 runs (97 to 102 atoms): 488 to 1,680 s each on 16 vCPUs (AMD EPYC).", "r²SCAN+rVV10 elastic constants in VASP, 6 runs (97 to 102 atoms): 1,107 to 1,842 s each on 16 vCPUs (AMD EPYC).", "HSE06 levels in VASP, 4 runs (97 to 102 atoms): 284 to 1,040 s each on 16 vCPUs (AMD EPYC).", "r²SCAN optical spectrum in VASP, 4 runs (97 to 102 atoms): 727 to 1,242 s each on 16 vCPUs (AMD EPYC).", "r²SCAN response to a field in VASP, with no result, 2 runs: 124 to 136 s each on 16 vCPUs (AMD EPYC)."]}